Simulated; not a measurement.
{"formula": "AlSb2Te2BrCl4", "space_group": "C2/c", "property": "band gap", "method": {"name": "HSE06, without phonons or spin–orbit coupling, but for the values that name the coupling", "program": "dft", "known_error": "In our tests on 150 semiconductors to which it gave 1 to 4 eV, HSE06 missed the measured gap by 0.3 eV on average, and was up to about 1 eV too narrow in ionic ones."}, "notes": ["The change that spin–orbit coupling makes to the gap is from HSE06 made self-consistent with it.", "HSE06's band edges weren't searched for again with the coupling, so its gap with that may really be narrower.", "In our tests on 16 gaps under 4 eV, HSE06 with the coupling was 0.2 eV narrower than measured on average, and it can be 1 eV narrower in an ionic crystal.", "Coordinates of k are in the reciprocal axes of the conventional cell."], "caution": "The crystal's structure or ground state is in some doubt; see the notes after the results.", "values": {"band_gap_eV": 1.16, "gap_type": "direct", "valence_top_at": "Γ", "conduction_bottom_at": "Γ", "least_direct_gap_eV": 1.16, "band_gap_with_spin_orbit_eV": 0.95, "least_direct_gap_with_spin_orbit_eV": 0.95}, "structure": {"cell": {"a": 21.195, "b": 8.326, "c": 13.257, "beta": 98.77}, "sites": [["Al", "8f", 0.232, 0.1246, 0.1726], ["Sb", "8f", 0.0602, 0.3725, 0.1095], ["Sb", "8f", 0.0649, 0.1222, 0.6089], ["Te", "8f", 0.0714, 0.1266, 0.957], ["Te", "8f", 0.0768, 0.3764, 0.462], ["Br", "4e", 0, 0.1249, 0.25], ["Br", "4e", 0, 0.6248, 0.25], ["Cl", "8f", 0.1675, 0.3698, 0.7759], ["Cl", "8f", 0.1714, 0.1178, 0.2872], ["Cl", "8f", 0.2051, 0.3417, 0.0863], ["Cl", "8f", 0.211, 0.0861, 0.5784]], "relaxed_in": "r²SCAN+rVV10", "starting_structure": "a measured one from the Crystallography Open Database"}, "ground_state": {"method": "r²SCAN+rVV10", "program": "dft", "energy_above_hull_meV_per_atom": 0, "band_gap_eV": 0.82, "band_gap_with_spin_orbit_eV": 0.65, "magnetic_order": "none"}, "notes_on_the_results": {"notes": ["The conduction bands are as low at the zone-boundary point k = (1, 0, 0), to within 0.01 eV.", "The remaining notes are on the crystal's structure and ground state.", "The ground state's band edges weren't searched for again with spin–orbit coupling, so its gap with that may be too wide."]}, "run_times": {"this_property": ["HSE06 single point with band energies, 2 runs (40 atoms, 6 k-points): 36 s (bands at 1 k-point) and 62 s (bands at 6 k-points) on 32 vCPUs (AMD EPYC).", "HSE06+SOC single point with band energies (40 atoms, 6 k-points, bands at 1 k-point): 3.2 min on 32 vCPUs (AMD EPYC).", "Together these used 2.6 vCPU-hours."]}}